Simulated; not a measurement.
{"formula": "Sn2SiS4", "space_group": "P2_1/c", "property": "Seebeck coefficient against doping and temperature", "of": {"carriers": "electrons"}, "method": {"name": "Boltzmann equation at a constant relaxation time, on r²SCAN's bands with spin–orbit coupling and without rVV10", "program": "The DFT code and BoltzTraP2 26.3.1", "known_error": "In our only tests with gaps over 1 eV in r²SCAN, on three oxides and TiCoSb, whose gaps reach 2.2 eV, it fell short of all 14 measured coefficients, typically by a third. Our checks add no k-points between the lines that a note describes, so a value can occasionally be off by several times what they show, above all where many bands cross near an edge, as in a supercell."}, "notes": ["Each mass is that of one parabolic band with as many electrons and the same conductivity or Seebeck coefficient.", "The values without an axis are for grains of all orientations side by side. In so low a symmetry the axes are the conductivity's principal ones, which are found anew at each doping and temperature.", "While one sign of carrier conducts, the coefficient depends on how the relaxation time changes with energy, and not on its length. The second set of values has scattering in proportion to the density of states, which in doped crystals missed measurements by more, nearly always falling short, and sometimes had the wrong sign.", "The highest power factor is sought among the dopings of 10¹⁷ to 10²¹ per cm³ that give the coefficient the carriers' own sign, and leave the Fermi level within 0.5 eV of the gap.", "Doping only moves the Fermi level in the static crystal's bands, which is crude at 10²¹ per cm³. Phonon drag and polarons are left out, and whether the crystal can be so doped or so heated isn't calculated.", "The remaining notes are on the crystal's structure and ground state.", "The gap in r²SCAN+rVV10 is typically 20 to 30% too narrow, by our tests."], "values": {"net_doping_per_cm3": [1e+18, 1e+19, 1e+20, 1e+21], "seebeck_coefficient_microvolt_per_K": {"300 K": [-589, -391, -202, -59], "600 K": [-673, -475, -279, -98], "900 K": [-712, -514, -316, -122]}, "seebeck_coefficient_with_scattering_by_density_of_states_microvolt_per_K": {"300 K": [-544, -346, -157, -35], "600 K": [-625, -427, -232, -65], "900 K": [-670, -472, -275, -90]}, "seebeck_coefficient_by_axis_microvolt_per_K": {"best conducting": {"300 K": [-578, -380, -190, -55], "600 K": [-661, -463, -268, -94], "900 K": [-703, -505, -308, -119]}, "second": {"300 K": [-598, -400, -232, -72], "600 K": [-705, -506, -309, -111], "900 K": [-734, -535, -336, -133]}, "third": {"300 K": [-617, -420, -209, -50], "600 K": [-672, -473, -276, -88], "900 K": [-707, -508, -310, -115]}}, "conductivity_over_relaxation_time_1e18_per_ohm_m_s": {"300 K": [0.034, 0.34, 3.3, 29], "600 K": [0.031, 0.31, 3.0, 26], "900 K": [0.027, 0.27, 2.6, 23]}, "conductivity_over_relaxation_time_by_axis_1e18_per_ohm_m_s": {"best conducting": {"300 K": [0.064, 0.64, 6.2, 47], "600 K": [0.053, 0.53, 5.2, 42], "900 K": [0.044, 0.44, 4.3, 36]}, "second": {"300 K": [0.019, 0.19, 1.9, 24], "600 K": [0.022, 0.22, 2.2, 23], "900 K": [0.021, 0.21, 2.1, 20]}, "third": {"300 K": [0.018, 0.18, 1.9, 17], "600 K": [0.018, 0.18, 1.8, 15], "900 K": [0.015, 0.15, 1.5, 12]}}, "fermi_level_above_the_conduction_band_bottom_eV": {"300 K": [-0.11, -0.05, 0.02, 0.16], "600 K": [-0.28, -0.16, -0.04, 0.14], "900 K": [-0.47, -0.3, -0.11, 0.11]}, "conductivity_mass_in_electron_masses": {"300 K": [0.84, 0.84, 0.84, 0.96], "600 K": [0.91, 0.91, 0.93, 1.1], "900 K": [1.0, 1.0, 1.1, 1.2]}, "seebeck_mass_in_electron_masses": {"300 K": [2.1, 2.1, 2.1, 2.0], "600 K": [2.0, 2.0, 2.0, 1.8], "900 K": [1.8, 1.8, 1.8, 1.5]}, "highest_power_factor_over_relaxation_time_1e10_W_per_m_K2_s": {"300 K": 15, "600 K": 32, "900 K": 40}, "doping_at_that_power_factor_per_cm3": {"300 K": 3e+20, "600 K": 4e+20, "900 K": 5e+20}, "seebeck_coefficient_at_that_power_factor_microvolt_per_K": {"300 K": -134, "600 K": -167, "900 K": -183}, "gap_of_these_bands_eV": 2.17}, "structure": {"cell": {"a": 8.238, "b": 8.309, "c": 11.225, "beta": 117.19}, "sites": [["Sn", "4e", 0.0059, 0.2409, 0.3932], ["Sn", "4e", 0.4503, 0.1519, 0.6955], ["Si", "4e", 0.2946, 0.7152, 0.48], ["S", "4e", 0.0652, 0.6313, 0.9139], ["S", "4e", 0.2469, 0.5364, 0.599], ["S", "4e", 0.3037, 0.6199, 0.3058], ["S", "4e", 0.4516, 0.1792, 0.3961]], "relaxed_in": "r²SCAN+rVV10", "starting_structure": "a calculated one from the Materials Project"}, "ground_state": {"method": "r²SCAN+rVV10", "program": "dft", "energy_above_hull_meV_per_atom": 6, "magnetic_order": "none"}, "notes_on_the_results": {"notes": ["The bands have a gap of 2.17 eV, against a gap of 2.20 eV without spin–orbit coupling.", "Within 0.3 eV of their bottom, the conduction bands have minima at the zone-boundary point k = (0.5, 0.5, 0) (one valley, shared by 2 bands) and at Γ (one valley, 0.05 eV higher). Here k is in the reciprocal axes of the conventional cell. Valleys with a barrier of under 15 meV between them count as one. Where two bands cross, the interpolation can make the crossing look like a valley.", "The sums count the calculated bands' states within 1.2 eV of the band edges, with BoltzTraP2's limit on the Fermi function's argument (fd._FD_XMAX) set to 60. For the second set, our script finds the mean squared velocity at each energy in bins of 0.005 meV, on up to eight randomly shifted k-meshes.", "BoltzTraP2 interpolated the bands from 1,743 k-points that symmetry leaves distinct, and misses further points near the edges by about 1 meV. The crystal's lattice planes lie up to 10.0 Å apart, so each k-point near a band edge was put on a line of 16 across the zone, at right angles to those planes. As a check, the sums were repeated with lines of half as many, and with a Fourier series that is smoother from one line to the next, each time with other random shifts. That changes the given tables of Seebeck coefficients and conductivities by 1% or less, with a coefficient's size taken as at least 86 μV/K and at most 500."]}, "run_times": {"this_property": ["r²SCAN single point (28 atoms, 18 k-points): 15 s on 4 vCPUs (AMD EPYC).", "r²SCAN single point (28 atoms, 60 k-points): 10 s on 16 vCPUs (AMD EPYC).", "r²SCAN single point with band energies, 5 runs (28 atoms, 18 k-points): from 9 s (bands at 10 k-points) to 20 s (bands at 52 k-points) on 16 vCPUs (AMD EPYC), summing to 64 s.", "r²SCAN+SOC single point with band energies, 4 runs (28 atoms, 18 k-points): from 38 s (bands at 22 k-points) to 2.9 min (bands at 119 k-points) on 16 vCPUs (AMD EPYC), summing to 8.3 min.", "r²SCAN+SOC single point with band energies, 8 runs (28 atoms, 18 k-points): from 2.6 min to 7.2 min (both of those: bands at 174 k-points) on 16 vCPUs (Intel Xeon), summing to 36 min.", "BoltzTraP2, band interpolation and Boltzmann transport, 3 runs (28 atoms, 21 bands): from 17 s (874 irreducible k-points) to 28 s (1,743 irreducible k-points) on 4 vCPUs (AMD EPYC), summing to 67 s.", "BoltzTraP2, band interpolation and search for valleys (28 atoms, 21 bands, 362 irreducible k-points): 2 s on 4 vCPUs (AMD EPYC).", "Together these used 12 vCPU-hours."]}}